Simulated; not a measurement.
{"what": "Modifying a surface, as before an etch: added HCl, on AlN(10-10), with one OH on each top Al and one H on each top N", "coverage": "6 HCl molecules in the cell, which is 6.5 per nm², or 1 for each (1×1) cell of the unreconstructed face", "series": "The coverage changes, through 1, 2, 4, 6 and 8 in the cell.", "method": "Plane-wave PAW DFT in our DFT code, with a smooth cutoff centred on 570 eV, a Γ-centred 2×2 mesh, a dipole correction, and Gaussian smearing of 0.02 eV, extrapolated to zero. Slabs and gases were relaxed in r²SCAN+rVV10. RPBE, rev-vdW-DF2 and HSE06 are single points on the r²SCAN+rVV10 structures and lattice, and of those only rev-vdW-DF2 has dispersion. The cell keeps the untreated lattice, so a modified layer can be strained. Energies have no zero-point, thermal or spin–orbit terms, and none is a barrier. Each slab's energy had a search for lower electronic states, spin-polarised ones included (a lighter one in HSE06). Each gas is the lowest of a few shapes, in each functional's own lowest spin, which needn't be the measured ground state.", "starting_surface": "Al₄₈H₂₄N₄₈O₁₂, over 92.6 Å². The slab was cut from the bulk crystal, with 4 bilayers and the same ending on its back. That and the lowest 2 bilayers are held. The best arrangements from annealing with the learned potential PET-MAD-S were at most 0.01 eV lower in DFT.", "search": "Basin hopping with short anneals, on the learned potentials PET-MAD-XS and PET-MAD-S (1.6), which have no spin, tried 21,575 structures, with the added atoms on the surface, in its bonds and beneath it. From the lowest, 200 more were tried on another learned potential. The lowest structures at a neighbouring coverage (after a further search) and with other added elements were also tried here, first on a learned potential. The structure shown was missed by this coverage's own search, and found by a further search from a neighbouring coverage's lowest. The surface's own atoms could move, but none was added or lost. A structure didn't count if a molecule had come off (but for a hydride that hydrogen bonds hold), if two like added atoms had bonded, if one lay among the held atoms, or if it stood over 6 Å above the starting top. DFT calculated 25 of them and relaxed 21, with PET-MAD-S choosing the optimiser's steps. The lowest in this cell needn't be the real surface's form, nor one that it can reach.", "known_errors": "This surface's values haven't been checked against measurements. On elemental metals, r²SCAN+rVV10 overbound 14 measured adatoms by a mean 12% of their bonds (0.41 eV), and RPBE erred by 5%. Against nine measured enthalpies of reactions among main-group gases, the bare electronic energies were off by a mean 2% (0.16 eV) in r²SCAN+rVV10, 8% in RPBE, 5% in rev-vdW-DF2 and 2% in HSE06. Against four of tungsten's fluorides, which also lack spin–orbit coupling, r²SCAN+rVV10 overbound by a mean 7% (0.9 eV). Removal energies haven't been checked against measurements, and aren't etch rates. They can jump by several eV between coverages, with how well the hole heals. Of about 1,600 whose remaining atoms another calculation also reached, a fifth were over 10% lower with the rest in its lowest known form. RPBE's removal energies can be far below the others'. In one test each on Si, TiN and HfO₂, relaxing the slabs in RPBE at its own volume raised them by 1, 5 and 19% (up to 0.65 eV), which closed under a fifth of that difference. A second search, twice as hard and from another seed, ended over 0.05 eV a cell above or below the first in 3 of 78 plain overlayers, and in 33 of 76 rebuilt layers. Those 33 differed by a median 3% of the mean reaction energy (0.04 eV), and four by over 10%. On the same structures and one k-point, VASP differed from our DFT code by a mean 0.7% in both 173 reaction energies (0.01 eV) and 100 removal energies (0.03 eV). Lower structures can still have been missed. A rebuilt layer's shift of levels depends on the structure that its search ended in, which all the methods share. In 76 such layers a second search moved it by a mean 22% (0.24 eV) in r²SCAN+rVV10, and by up to 2 eV, with a change of sign. It moved 78 plain overlayers' shifts by a mean 4%, and seven of those by 0.05 to 0.5 eV.", "lowest_structure_in_r²SCAN+rVV10": "Back bonds broken in the cell: 16 (14 of them to the starting surface's bridging OH, NHₓ or F). Added atoms that lie beneath a neighbour, other than H on N, O or a halogen: 0. Atoms other than H, N, O, S and halogens that lie over 1.2 Å from the starting places that they best match: 1 Al (up to 5.3 Å; 1 lifted by over 1.5 Å, and at most 2.8). Still whole: 0 of the 6 HCl. New bonds among the surface's own atoms: 2 Al–N. New bonds to the starting surface's terminal groups aren't counted, though those can take part. Formed, and still on the surface: 3 NH₃ (2 bonded to an atom of the surface) and 1 NH₄⁺.", "reaction_energies_eV (negative is downhill)": [{"reaction": "HCl(g) → HCl(surface, split or whole)", "methods_on_its_sign": "they agree", "mean_from_4_to_6_in_the_cell": {"r²SCAN+rVV10": -1.38, "RPBE": -1.32, "rev-vdW-DF2": -1.33, "HSE06": -1.33}}], "taking_off_an_atom": {"about": "The energy to take one atom of the surface into the gas, alone or with ligands from within 5 Å. PET-MAD-S ranked up to 12 unlike atoms that have enough within that reach, mostly with only their own and the nearest others, and DFT relaxed what the easiest of those left behind. That had no further search, so each value is an upper bound on its reaction's energy in this cell. A lone atom was taken from a modified site. Bonds and moves are net changes, since a like atom can drop into the hole. Only these products were tried.", "from_this_surface": [{"leaves_as": "AlCl₃(g)", "its_unpaired_electrons_in_r²SCAN+rVV10": 0, "energy_eV": {"RPBE": 2.06, "rev-vdW-DF2": 3.36, "HSE06": 2.89}, "methods_on_the_sign": "they agree", "bonds_cut": {"Al–N": 2}, "its_ligands": "It had 2 of its 3 ligands, and took 1 from other atoms.", "atoms_tried": 1, "largest_move_of_the_rest_Å": 5.2}, {"leaves_as": "NH₃(g)", "its_unpaired_electrons_in_r²SCAN+rVV10": 0, "energy_eV": {"RPBE": 0.36, "rev-vdW-DF2": 0.65, "HSE06": 0.52}, "methods_on_the_sign": "they agree", "its_ligands": "It had 3 of its 3 ligands already.", "atoms_tried": 5, "largest_move_of_the_rest_Å": 0.66}]}, "the_modified_layer": {"about": "All in r²SCAN+rVV10, as means over each group. For the surface's own atoms, two numbers are the values before and after the modification. Bonds are judged by distance. A back bond joins two of the starting surface's atoms, other than H and terminal groups, and counts as broken once it's 25% longer or another atom has gone into it. ICOHP (more negative for a stronger covalent bond, and not a bond energy) and the bond order ICOBI come from our DFT code's own, still provisional projection, and compare only between bonds of the same elements. Bader's charges are left out where their basins are in doubt. Löwdin's depend on the projection, and show only trends. The starting surface already has atoms like the added ones, so which count as added, here and in the structure, goes only by matching their places, and differs from the net change. That also counts any contact that has only slipped across our limit for a bond, with hardly a move.", "added_atoms": [{"atoms": "4 Cl, bonded to 1 Al", "height_over_those_Å": 1.48, "Bader_charge_e": -0.83, "Löwdin_charge_e": -0.35, "Cl–Al": {"length_Å": 2.183, "range_Å": [2.13, 2.3], "ICOHP_eV": -6.5, "ICOBI": 0.76}}, {"atoms": "2 Cl, held by hydrogen bonds alone", "Bader_charge_e": -0.77, "Löwdin_charge_e": -0.6}, {"atoms": "6 H, bonded to 1 N", "height_over_those_Å": 0.25, "Bader_charge_e": 0.43, "Löwdin_charge_e": 0.34, "H–N": {"length_Å": 1.029, "ICOHP_eV": -8.62, "ICOBI": 0.82}}], "net_change_in_the_count_of_H_atoms, by_their_bonds_to_atoms_other_than_H": {"H on N": 12, "H on O": -6}, "lowest_and_highest_added_atom_over_the_starting_top_Å": [-2.67, 3.72], "mean_distance_to_the_nearest_like_added_atom_Å": {"H": 2.48, "Cl": 3.53}, "the_surface's_atoms": [{"atoms": "2 Al, bonded to 1 Cl of the added atoms", "rise_Å": 0.1, "Bader_charge_e": [2.52, 2.52], "change_of_Löwdin_charge_e": -0.11, "back_bonds_an_atom": {"before": 3.0, "kept": 2.5, "broken": 0.5}, "kept_back_bonds": {"to": "N", "length_Å": [1.892, 1.942], "ICOHP_eV": [-5.43, -5.11], "ICOBI": [0.58, 0.554]}}, {"atoms": "1 lifted Al, bonded to 2 Cl of the added atoms", "rise_Å": 2.82, "Bader_charge_e": [2.52, 2.5], "change_of_Löwdin_charge_e": -0.13, "back_bonds_an_atom": {"before": 3.0, "kept": 1.0, "broken": 2.0, "new": {"N": 1.0}}, "kept_back_bonds": {"to": "N", "length_Å": [1.896, 1.877], "ICOHP_eV": [-5.42, -5.04], "ICOBI": [0.558, 0.563]}}, {"atoms": "1 N, bonded to 1 H of the added atoms", "rise_Å": 0.02, "Bader_charge_e": [-2.5, -2.08], "change_of_Löwdin_charge_e": 0.1, "back_bonds_an_atom": {"before": 4.0, "kept": 3.0, "broken": 1.0}, "kept_back_bonds": {"to": "Al", "length_Å": [1.883, 1.907], "ICOHP_eV": [-5.68, -5.49], "ICOBI": [0.611, 0.586]}}, {"atoms": "1 lifted N, bonded to 2 H of the added atoms", "rise_Å": 5.06, "Bader_charge_e": [-2.09, -1.11], "change_of_Löwdin_charge_e": 0.19, "back_bonds_an_atom": {"before": 3.0, "kept": 0.0, "broken": 3.0}}, {"atoms": "1 lifted N, bonded to 3 H of the added atoms", "rise_Å": 4.89, "Bader_charge_e": [-2.09, -1.15], "change_of_Löwdin_charge_e": 0.41, "back_bonds_an_atom": {"before": 3.0, "kept": 0.0, "broken": 3.0}}], "broken_back_bonds_in_the_cell": 16, "held_by_hydrogen_bonds_alone": {"NH₃": 1, "NH₄⁺": 1, "Cl⁻": 2}}, "levels_eV": {"about": "The edges are the highest filled and lowest empty levels on the mesh, from the vacuum over the top face. The whole slab's are often states of its untreated back, so the upper half's take only levels with a third or more of their weight above about the starting slab's middle, and can jump by 1 eV or more as a level crosses that share. They are a thin slab's, which may be surface states, and aren't the bulk's ionisation energy or electron affinity.", "edges": {"r²SCAN+rVV10": {"before": {"whole_slab": [-6.93, -1.84], "upper_half": [-6.93, -1.84]}, "after": {"whole_slab": [-5.59, -1.19], "upper_half": [-5.59, -1.19]}}, "HSE06": {"before": {"whole_slab": [-7.52, -1.68], "upper_half": [-7.52, -1.68]}, "after": {"whole_slab": [-6.21, -1.03], "upper_half": [-6.21, -1.03]}}}, "rise_of_the_vacuum_level_over_the_held_atoms'_potential": {"RPBE": -0.8, "rev-vdW-DF2": -0.79, "HSE06": -0.82}}, "other_structures": {"others_that_r²SCAN+rVV10_relaxed_to_within_0.01_to_0.2_eV_a_cell": 3, "some_with_other_sites_or_bonds (which needn't be the next lowest)": [{"r²SCAN+rVV10_energy_above_this_one_eV_a_cell": 0.03, "added_atoms": "6 H bonded to 1 N; 3 Cl bonded to 1 Al; 3 Cl held by hydrogen bonds alone. Broken bonds of the surface's own: 16. New ones: 2."}, {"r²SCAN+rVV10_energy_above_this_one_eV_a_cell": 1.9, "added_atoms": "6 H bonded to 1 N; 4 Cl bonded to 1 Al; 2 Cl bonded to 2 Al. Broken bonds of the surface's own: 16."}, {"r²SCAN+rVV10_energy_above_this_one_eV_a_cell": 3.09, "added_atoms": "5 H bonded to 1 N; 3 Cl bonded to 1 Al; 3 Cl held by hydrogen bonds alone; 1 H bonded to 1 O. Broken bonds of the surface's own: 6."}]}, "structure": {"about": "Relaxed in r²SCAN+rVV10, in Cartesian Å, and without its 78 deepest atoms.", "cell": [[10.556, 0.0, 0.0], [-4.685, 8.773, 0.0], [0.0, 0.0, 33.0]], "added": ["H -3.59 7.75 19.05", "H -0.42 5.66 18.85", "H -1.63 6.64 18.12", "Cl 1.56 3.67 17.98", "H -2.96 8.60 17.81", "H -1.21 5.13 17.47", "Cl 8.37 3.92 16.10", "Cl 3.14 1.21 16.10", "Cl 1.18 6.97 15.82", "Cl 5.74 5.77 15.25", "Cl 9.07 0.37 15.09", "H 1.37 8.75 12.66"], "others": ["N -3.16 7.65 18.14", "N -0.83 5.96 17.97", "H -3.87 7.27 17.53", "H -0.08 6.37 17.36", "Al 2.00 3.03 15.99", "H 6.70 2.11 15.55", "H -2.39 7.58 15.54", "H -0.34 3.27 15.44", "H 6.41 0.50 15.34", "H 3.92 4.37 15.34", "H 2.55 5.23 15.27", "H -2.10 5.99 15.22", "H 0.12 1.77 15.19", "H -0.85 7.09 15.19", "N 2.95 4.31 15.01", "N 0.44 2.73 15.00", "N -1.86 6.96 14.94", "N 6.44 1.40 14.86", "H 5.49 1.59 14.53", "Al 7.88 1.43 13.43", "Al 0.17 2.95 13.14", "Al 5.66 5.90 13.11", "Al 2.95 4.33 13.09", "Al -2.10 7.35 13.08", "O 4.27 1.95 13.00", "O 1.66 0.15 12.93", "O -0.66 4.55 12.91", "O 7.16 3.08 12.90", "O 2.10 5.94 12.82", "O 4.82 7.43 12.77", "N 9.60 1.68 12.34", "N 7.33 6.04 12.30", "N 7.00 0.17 12.27", "N 1.81 3.10 12.27", "N 4.61 4.63 12.26", "Al 2.78 1.46 12.25", "Al 10.52 0.05 12.24", "Al -2.34 4.38 12.23", "Al 5.47 2.94 12.22", "N -0.54 7.45 12.21", "Al 0.39 5.90 12.20", "Al 3.13 7.26 12.18", "Al 9.36 2.19 10.49", "Al -0.77 8.03 10.49", "Al 6.64 0.73 10.46", "Al -3.51 6.59 10.46", "N -4.41 8.27 10.46", "N 3.02 0.94 10.46", "Al 1.56 3.65 10.45", "N 5.76 2.41 10.45", "N -2.07 3.88 10.45", "Al 4.31 5.12 10.44", "N 0.68 5.32 10.42", "N 3.41 6.79 10.40"]}, "run_times": ["r²SCAN+rVV10 relaxation of the starting surface in our DFT code, with other functionals' single points (132 atoms): 352 s on 16 vCPUs (AMD EPYC).", "r²SCAN+rVV10 relaxations of a gas in our DFT code, with other functionals' single points, 3 runs (2 to 4 atoms): 56 to 291 s each on 8 vCPUs (AMD EPYC).", "r²SCAN+rVV10 relaxations with the treatment undone, in our DFT code (132 atoms): 1,389 s on 16 vCPUs (AMD EPYC 9755).", "HSE06 single points in our DFT code, from r²SCAN+rVV10's states (132 atoms): 659 s on 32 vCPUs (AMD EPYC 9755).", "basin hopping on the learned potentials PET-MAD-XS and PET-MAD-S (1.6), 8 runs (144 atoms): 2,706 to 8,336 s each on 16 vCPUs (AMD EPYC, Intel Xeon).", "random changes to structures, with no calculation: 10 s on 4 vCPUs (AMD EPYC).", "relaxations with a learned potential, and not DFT, 5 runs (144 atoms): 2 to 50 s each on one shared H100.", "r²SCAN+rVV10 relaxations of a coverage's candidates in our DFT code, with other functionals' single points, 3 runs (144 atoms): 664 to 2,911 s each on 16 vCPUs (AMD EPYC, AMD EPYC 9755).", "r²SCAN+rVV10 relaxations of the surfaces that products leave behind, in our DFT code, with other functionals' single points (140 atoms): 1,161 s on 16 vCPUs (AMD EPYC).", "HSE06 single points in our DFT code, from r²SCAN+rVV10's states (144 atoms): 74 s on one H100."]}